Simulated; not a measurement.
{"formula": "GeSb4S7", "space_group": "P2_1/m", "property": "vacancy", "of": {"defect": "S vacancy", "site": ["S", "2e", 0.0099, 0.25, 0.6088], "charge": 0}, "method": {"name": "r²SCAN+rVV10 supercell, relaxed in a fixed cell", "program": "dft", "known_error": "In 25 pure metals the vacancy's energy was 0.3 eV from the measured one on average and up to 1.1 eV off, and five vacancies other than O's in compounds with a gap were 0.2 to 1.1 eV too low; no alloy or metallic compound was checked, and of magnetic compounds only two oxides, whose O vacancies were 0.3 and 0.9 eV too high."}, "notes": ["It is in a supercell of 72 atoms that repeats every 11.3 Å.", "In the compound the chemical potential of S is at most its element's, and wherever it is lower, the vacancy costs less by as much.", "Only the neutral defect was calculated, though in a crystal with a gap a charged one may cost less.", "An element's sites are numbered in the order in which the structure lists them.", "The values leave out spin–orbit coupling.", "The remaining notes are on the crystal's structure and ground state.", "The gap in r²SCAN+rVV10 is typically 20 to 30% too narrow, by our tests."], "caution": "The crystal's structure or ground state is in some doubt; see the notes after the results.", "structure": {"cell": {"a": 11.343, "b": 3.814, "c": 13.97, "beta": 104.97}, "sites": [["Ge", "2e", 0.1377, 0.25, 0.2924], ["Sb", "2e", 0.4245, 0.25, 0.8759], ["Sb", "2e", 0.555, 0.25, 0.613], ["Sb", "2e", 0.8378, 0.25, 0.0272], ["Sb", "2e", 0.8479, 0.25, 0.4515], ["S", "2e", 0.0099, 0.25, 0.6088], ["S", "2e", 0.026, 0.25, 0.8923], ["S", "2e", 0.261, 0.25, 0.4617], ["S", "2e", 0.3926, 0.25, 0.0434], ["S", "2e", 0.5409, 0.25, 0.3172], ["S", "2e", 0.7386, 0.25, 0.7524], ["S", "2e", 0.7467, 0.25, 0.1744]], "relaxed_in": "r²SCAN+rVV10", "starting_structure": "a guess, made by putting other elements into another crystal's structure, and relaxing or resizing it with learned potentials"}, "values": {"formation_energy_with_its_atom_put_in_its_element_eV": 1.62, "the_same_with_no_atom_moved_eV": 2.05, "element_as": "orthorhombic S₈ (space group Fddd)", "change_of_net_moment_muB": 0.0}, "ground_state": {"method": "r²SCAN+rVV10", "program": "dft", "energy_above_hull_meV_per_atom": 25, "magnetic_order": "none"}, "notes_on_the_results": {"notes": ["Of the sites that DFT relaxed, the cheapest is S1.", "Relaxing moves the nearest atoms: 3 Sb by 0.04 to 0.32 Å inwards. The distances that shorten by 0.4 Å or more, to under 3.6 Å, are 2 Sb–Sb from 3.87 to 3.41 Å.", "The crystal's gap in r²SCAN+rVV10 is 1.24 eV, and the vacancy leaves no level deep in it, and no free electrons or holes. Its filled levels lie in the valence band or near it, so any electrons that it frees lie that low, which doesn't rule out a deep donor.", "A learned potential (PET-OMat) gave DFT its first guesses. It also pushed the atoms around this vacancy to look for other minima, and the lowest that it reached in that way led DFT to the same energy as another starting structure. From the undistorted crystal, DFT reached the same energy. Also relaxed: S6 from a pushed guess, 0.04 eV higher (its largest move is Ge's 0.65 Å and its shortest new contact is Ge–S at 2.47 Å); S4, 0.04 eV higher (its largest move is Sb's 0.26 Å and its highest filled level lies about 0.3 eV above the valence band); S5, 0.16 eV higher (its largest move is Sb's 0.17 Å); S2, 0.21 eV higher; S7, 0.26 eV higher; S6 from its first guess, 0.26 eV higher; S3 from a pushed guess, 0.38 eV higher; S3 from its first guess, 0.55 eV higher.", "The remaining notes are on the crystal's structure and ground state.", "Learned potentials relaxed some other structures of this formula and put them higher, and DFT didn't calculate them, so one may still be lower."]}, "run_times": {"this_property": ["The learned potential PET-OMat, relaxations of a supercell with a vacancy (71 atoms, 7 defect positions): 78 s on 16 vCPUs (Intel Xeon).", "r²SCAN+rVV10 relaxation in a fixed cell, 15 runs (4 k-points): from 21 s (71 atoms, 8 steps) to 81 s (71 atoms, 9 steps) on 16 vCPUs, summing to 13 min.", "r²SCAN+rVV10 single point, 39 runs: from 8 s (24 atoms, 36 k-points) to 80 s (71 atoms, 4 k-points, spin-polarised) on 16 vCPUs, summing to 27 min.", "r²SCAN+rVV10 single point (24 atoms, 12 k-points): 22 s on 4 vCPUs (Intel Xeon).", "Together these used 11 vCPU-hours.", "Its runs, timed or not, include those on the perfect crystal, but not any shared ones behind its element's energy."]}}